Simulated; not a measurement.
{"formula": "C16H12Mn3N2O16", "space_group": "P-1", "property": "relaxed structure and formation energy", "method": {"name": "r²SCAN+rVV10", "program": "dft", "known_error": "On molecular and organic crystals with hydrogen in our tests, none with a Hubbard U, it put 14 formation energies 0.1 eV per atom below their measured enthalpies, and made volumes 5% too small, on average. Its competing phases and elements may have used any of our builds. Put on one zero, their energies agreed within 0.13 meV per atom in nine of ten, but about one magnetic run in fifty ended in another state."}, "notes": ["The hull is built from a list of measured and predicted phases of these elements, in the same method. Most of those were relaxed by a learned potential and then loosely by DFT, which in a few left the potential's cell as it was.", "In our tests the cohesive energies of 22 transition metals missed by 0.4 eV per atom on average, and a compound carries its elements' errors in proportion.", "The formation energy leaves out zero-point energy, which matters with so much hydrogen.", "An organic compound can lie far above the hull and still keep, since its bonds change only over high barriers.", "The groups are judged by their atoms' distances, and leave out bonds to metals.", "A label such as H1 counts that element's sites, in the structure's order.", "The formation energy is relative to N₂ molecules, H₂ molecules, antiferromagnetic δ-Mn (lower in r²SCAN+rVV10 than its usual form), graphite and O₂ molecules.", "Our list of phases has no other structure of this formula, so none was compared.", "Its gap is called direct or indirect in the zone of the magnetic cell, which is twice as large as the crystal's primitive cell and folds its bands.", "Without a U, the gap in r²SCAN+rVV10 of a compound with moments on an open d shell can be several times too narrow.", "r²SCAN+rVV10 can choose the wrong magnetic order, or give one to a crystal that really has none."], "values": {"formation_energy_eV_per_atom": -0.86, "energy_above_hull_meV_per_atom": 145, "cohesive_energy_eV_per_atom": 5.29, "band_gap_eV": 1.08, "gap_is_direct": false, "least_direct_gap_eV": 1.1, "density_g_per_cm3": 2.3, "volume_Å3_per_atom": 9.63, "magnetic_order": "antiferromagnetic", "kind_of_order_is_decided_in_this_method": true, "net_moment_μB_per_formula_unit": 0.0, "covalent_groups_of_non_metals_per_formula_unit": {"C8H2NO6": 2, "H2O": 4}, "dimensions_of_bonding": 3, "is_polar": false, "nearest_neighbours_Å": {"H–O": 0.98, "H–C": 1.08, "C–O": 1.25, "N–C": 1.33, "C–C": 1.39, "Mn–O": 2.1}, "neighbours": {"N": "2 C at 1.33 and 1.34 Å (118° apart) and 1 Mn at 2.28 Å", "H1, H5 and H6": "1 O at 0.98 to 0.99 Å, facing 1 O at 1.66 to 1.74 Å (O–H···O 162 to 171°)", "H2 and H4": "1 C at 1.08 Å", "H3": "1 O at 0.99 Å, facing 1 O at 1.77 Å (O–H···O 172°)", "Mn1": "6 O (2 at 2.10, 2 at 2.14 and 2 at 2.23 Å) [MnO₆ octahedron, angles 84 to 96°]", "Mn2": "6 O at 2.17 to 2.56 Å and 1 N at 2.28 Å [distorted MnO₆N pentagonal bipyramid]", "C1, C6 and C8": "2 O at 1.25 to 1.27 Å (126° apart) and 1 C at 1.49 to 1.50 Å", "C2": "3 C (2 at 1.39 and 1 at 1.49 Å)", "C3 and C4": "1 H at 1.08 Å and 2 C at 1.39 Å (C–C–C 118°)", "C5 and C7": "1 N at 1.33 to 1.34 Å and 2 C at 1.39 to 1.50 Å", "O1 and O8": "2 H at 0.98 to 0.99 Å (104° apart) and 1 Mn at 2.14 to 2.23 Å", "O2, O3, O4, O5 and O6": "1 C at 1.25 to 1.27 Å and 1 Mn at 2.10 to 2.29 Å (C–O–Mn 120 to 147°)", "O7": "1 C at 1.26 Å and 2 Mn at 2.24 and 2.56 Å"}, "lowest_mixture_of_other_formulas": [{"formula": "NH4HCO3", "space_group": "Pccn", "share_of_atoms": 0.408, "formation_energy_eV_per_atom": -0.965, "structure_is_from": "the Materials Project"}, {"formula": "MnCO3", "space_group": "R-3c", "share_of_atoms": 0.306, "formation_energy_eV_per_atom": -1.782, "structure_is_from": "the Materials Project"}, {"formula": "C", "share_of_atoms": 0.225}, {"formula": "H2O", "space_group": "R-3", "share_of_atoms": 0.061, "formation_energy_eV_per_atom": -1.067, "structure_is_from": "the Materials Project"}], "energy_above_that_mixture_meV_per_atom": 145}, "structure": {"cell": {"a": 6.324, "b": 8.391, "c": 9.785, "alpha": 109.7, "beta": 96.44, "gamma": 100.55}, "sites": [["N", "2i", 0.3136, 0.146, 0.5526], ["H", "2i", 0.0442, 0.3437, 0.1224], ["H", "2i", 0.1297, 0.7949, 0.6374], ["H", "2i", 0.2084, 0.7244, 0.9277], ["H", "2i", 0.2066, 0.8295, 0.216], ["H", "2i", 0.4476, 0.2462, 0.1197], ["H", "2i", 0.5147, 0.6419, 0.9782], ["Mn", "1a", 0, 0, 0], ["Mn", "2i", 0.4299, 0.4393, 0.6733], ["C", "2i", 0.0839, 0.5947, 0.3442], ["C", "2i", 0.1613, 0.788, 0.4181], ["C", "2i", 0.1753, 0.8692, 0.5691], ["C", "2i", 0.2189, 0.8885, 0.3346], ["C", "2i", 0.255, 0.0484, 0.6316], ["C", "2i", 0.2819, 0.1459, 0.7943], ["C", "2i", 0.2907, 0.0677, 0.4066], ["C", "2i", 0.3492, 0.1851, 0.3238], ["O", "2i", 0.0692, 0.7494, 0.9546], ["O", "2i", 0.0997, 0.4776, 0.6425], ["O", "2i", 0.2123, 0.5183, 0.2701], ["O", "2i", 0.2264, 0.0593, 0.872], ["O", "2i", 0.2882, 0.121, 0.1852], ["O", "2i", 0.3625, 0.3079, 0.8398], ["O", "2i", 0.4581, 0.3377, 0.3994], ["O", "2i", 0.4493, 0.654, 0.887]], "relaxed_in": "r²SCAN+rVV10", "before_relaxation": {"source": "a measured one from the Crystallography Open Database", "space_group": "P-1", "cell": {"a": 6.434, "b": 8.585, "c": 9.88, "alpha": 110.11, "beta": 95.05, "gamma": 102.07}, "sites": [["N", "2i", 0.3137, 0.1457, 0.5538], ["H", "2i", 0.017, 0.337, 0.11], ["H", "2i", 0.1372, 0.8102, 0.6292], ["H", "2i", 0.185, 0.736, 0.929], ["H", "2i", 0.2084, 0.8393, 0.2369], ["H", "2i", 0.473, 0.262, 0.116], ["H", "2i", 0.498, 0.643, 0.962], ["Mn", "1a", 0, 0, 0], ["Mn", "2i", 0.4354, 0.4392, 0.6699], ["C", "2i", 0.0827, 0.6007, 0.3492], ["C", "2i", 0.1605, 0.7915, 0.4212], ["C", "2i", 0.178, 0.8728, 0.5712], ["C", "2i", 0.2177, 0.8907, 0.3376], ["C", "2i", 0.2583, 0.0508, 0.6332], ["C", "2i", 0.288, 0.1508, 0.7941], ["C", "2i", 0.2888, 0.0674, 0.4077], ["C", "2i", 0.3442, 0.1847, 0.3251], ["O", "2i", 0.0674, 0.7535, 0.9453], ["O", "2i", 0.105, 0.4697, 0.6425], ["O", "2i", 0.2114, 0.5229, 0.282], ["O", "2i", 0.2251, 0.0661, 0.872], ["O", "2i", 0.2797, 0.1217, 0.1889], ["O", "2i", 0.3732, 0.3079, 0.8377], ["O", "2i", 0.4501, 0.3366, 0.3997], ["O", "2i", 0.4523, 0.649, 0.8842]]}}, "measured": ["Measured at 100 K: a = 6.434 Å, b = 8.585 Å, c = 9.880 Å, α = 110.11°, β = 95.05° and γ = 102.07° (Das et al., Dalton Transactions, 2009; COD 7000628). The relaxed volume is 4.3% smaller. In the measured cell, the relaxed fractional coordinates put every atom but H within 0.12 Å of its measured place, and every H within 0.21 Å. A measured place of H is often rough, above all where it was found with X-rays, which hardly see H and put it too near the atom that it is bonded to."], "notes_on_the_results": {"notes": ["DFT reaches this structure both by itself and after a learned potential has taken the relaxation's first steps. No distortion of lower symmetry was looked for, except any that an order of spins or orbitals brings, so the crystal may be unstable against one.", "Through its 6 O, Mn1 shares no corner. Through its 1 N and 6 O, Mn2 shares an edge with 1 Mn. That count leaves out C."]}, "run_times": {"relaxation_and_ground_state": ["The learned potential PET-OMat, first guess at the structure, which DFT may not use (49 atoms): 32 s on 4 vCPUs (AMD EPYC).", "r²SCAN+rVV10 single point, 28 runs (spin-polarised): from 15 s (49 atoms, 24 k-points) to 98 s (49 atoms, 96 k-points) on 16 vCPUs (AMD EPYC), summing to 16 min.", "r²SCAN+rVV10 relaxation, 4 runs (49 atoms, spin-polarised): from 15 s (24 k-points, 2 steps) to 50 s (24 k-points, 10 steps) on 16 vCPUs (AMD EPYC), summing to 2.1 min.", "r²SCAN+rVV10 single point with band energies, 3 runs (98 atoms, 48 k-points, spin-polarised): from 1.9 min (bands at 15 k-points) to 3.9 min (bands at 77 k-points) on 16 vCPUs (AMD EPYC), summing to 8.2 min.", "Together these used 7.0 vCPU-hours."]}}